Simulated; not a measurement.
{"step": "Al(N(CH3)2)(Me-amd)* → Al(Me-amd)* + N(CH3)2*", "abbreviations": {"Me-amd": "N,N'-dimethylacetamidinate, C4H9N2"}, "face": "IrAl(110)", "about": "Part of a network of reactions for the thermal atomic layer deposition of IrAl on itself. The slab was cut from the crystal at rev-vdW-DF2's lattice (a = 3.006 Å), and is 6.5 Å thick, with its lowest 50% of atoms held and Al and Ir outermost. In rev-vdW-DF2 it had the lowest surface energy, by only 1 to 3%, of 8 endings of 5 low-index faces that aren't polar, each in its smallest cell, at chemical potentials midway between those of the film's equilibria with its two neighbouring solids. In rev-vdW-DF2's tests of this slab with Cl, CO and an adatom, a finer k-mesh than the energies' moved an energy of adsorption by up to 0.04 eV (2.2%), a wider cell (where the site was the same) by 0.02 eV (1.0%), and more held layers by 0.08 eV (4.1%), where the percentages are of those energies' mean size.", "method": "Plane-wave PAW DFT in our DFT code. rev-vdW-DF2 made the structures and vibrations, from starts that learned potentials proposed, and r²SCAN+rVV10, optB88-vdW and RPBE are single points on those structures. optB88-vdW is close kin to rev-vdW-DF2, so their agreement shows little, and RPBE has no dispersion, so it binds large fragments too weakly. A star marks what is adsorbed. Each fragment is alone in its cell on a clean face, where a film that grows is crowded and rough. Energies are electronic, with no zero-point energy unless they say so. The slab is Al56Ir56, with its lowest 56 atoms held, in a cell of 1.79 nm² by 25 Å, with a dipole correction. Its k-mesh is 2×2 shifted for structures and 2×2 shifted for energies, which are extrapolated from a Gaussian smearing of 0.2 eV. Each energy had a search for lower electronic states. rev-vdW-DF2's also tested for a magnet, and the other methods have spin only where it found one. Wavenumbers are with the slab held still, so by the reduced mass the stretch of a bond to one of its atoms is too low, by up to about half where that atom is much the lighter. Reactants and products are each at their lowest found, and apart, from runs that aren't among those timed here. Atoms count as bonded within 1.22 times the sum of their covalent radii plus 0.1 Å, and hollows of different stacking aren't told apart.", "search": "The learned potential PET-MAD began 18 scans and 40 guesses with the bonds half made, and refined the lowest, which it also tried at 24 other places. Another learned potential climbed from 32 copies of the lowest tops. DFT tried 3 of the lowest paths, and a lower one may exist. Moves between sites and conformers are taken to be faster than the step. One calculator jumped between all these structures, which is the likely cause of any warning on its trajectory's energy.", "known_errors": ["Against 15 barriers of small molecules on Ru, Rh, Ir and NiAl, derived from measurements (three are those of functionals that match molecular beams, one of them RPBE), the mean absolute error was 0.41 eV (46% of the mean size) in rev-vdW-DF2, 0.50 (55%) in r²SCAN+rVV10, 0.35 (39%) in optB88-vdW and 0.16 (18%) in RPBE. On average rev-vdW-DF2 put the 7 from the gas 0.56 eV (77%) too low, the 5 splittings on the surface 0.29 eV (31%) too low and the 3 recombinations 0.28 eV (22%) too high. In rev-vdW-DF2, 29 differences between them of over 0.2 eV (0.87 on average) were 58% off, and 86% had the right sign. So rev-vdW-DF2 missed our pass mark (0.2 eV and 25%, with differences under 50% off and 85% right in sign). RPBE met it. Trends between faces are barely tested. No measured case had a halogen, a precursor or a large ligand, or was on Mo or a silicide.", "In all 26 whole reactions that were checked against tabulated enthalpies (of metal halides, carbonyls and RuO₄), all four methods put the way from the gaseous precursor to the film too far uphill, by a mean 1.6 to 1.9 eV a molecule (47% to 57% of the mean size). Their spread doesn't show this error, and how it's shared among the steps is unknown.", "A random 162 steps were searched again on PET-MAD alone, about three times as hard and from another seed. In rev-vdW-DF2 its top was over 0.1 eV lower (about 14% of a typical barrier) in 24, and that much higher in 11. Only 10 of the lower ones were converged saddles that lead to the products, and those were at most 0.5 eV lower.", "As a test of the program alone, VASP made r²SCAN+rVV10 single points on the same structures for 1099 steps of smaller fragments without spin. Its barriers differed from our DFT code's by a mean 0.004 eV (0.6% of their mean size), and by at most 0.03."], "outcome": "The top is a saddle that was converged on DFT's forces, with a negative curvature along its mode. DFT relaxations from its two sides gave the structures before and after it. Those could stop at 0.05 eV/Å, so either may be a shelf and no true minimum.", "top_above_the_reactants_eV": {"rev-vdW-DF2": 0.98, "r²SCAN+rVV10": 1.08, "optB88-vdW": 0.98, "RPBE": 0.79, "range": "0.29 eV, 30% of their mean size (0.10 eV without RPBE)"}, "reaction_energy_eV": {"rev-vdW-DF2": 0.37, "r²SCAN+rVV10": 0.27, "optB88-vdW": 0.51, "RPBE": 0.25, "range": "0.26 eV, 74% of their mean size (0.24 eV without RPBE)", "signs": "agree"}, "rates": {"about": "By transition-state theory, at kT/h over the highest in free energy of the top and the two sides, with no tunnelling, diffusion or count of equivalent paths. Where two fragments meet, a constant is per site, and is to be multiplied by both coverages. The adsorbate's atoms vibrate harmonically on a rigid slab, with imaginary modes and those under 50 cm⁻¹ raised to that, which understates the entropy of what is loosely bound.", "°C": [200, 300, 400], "forward": {"rev-vdW-DF2_zero_point_change_to_the_top_eV": -0.05, "rev-vdW-DF2_prefactor_over_the_top_at_300_°C_per_s": "1.5e+13", "log10_rate_constant_per_s": {"rev-vdW-DF2": [3.2, 5.0, 6.3], "r²SCAN+rVV10": [2.1, 4.1, 5.5], "optB88-vdW": [3.2, 5.0, 6.2], "RPBE": [5.3, 6.7, 7.7], "range": [3.2, 2.6, 2.2], "range_without_RPBE": [1.1, 0.9, 0.8]}}, "backward": {"rev-vdW-DF2_zero_point_change_to_the_top_eV": -0.02, "rev-vdW-DF2_prefactor_over_the_top_at_300_°C_per_s": "7.6e+12", "log10_rate_constant_per_s": {"rev-vdW-DF2": [6.6, 7.7, 8.5], "r²SCAN+rVV10": [4.5, 6.0, 7.0], "optB88-vdW": [8.1, 8.9, 9.6], "RPBE": [7.3, 8.3, 9.0], "range": [3.6, 2.9, 2.6], "range_without_RPBE": [3.6, 2.9, 2.6]}}}, "in_rev-vdW-DF2": {"apart": {"Al(N(CH3)2)(Me-amd)*": "Al to 2 Al and 1 Ir; N to 1 Al", "Al(Me-amd)*": "Al to 2 Al and 2 Ir", "N(CH3)2*": "N to 1 Al and 1 Ir"}, "along_the_path": {"before": {"eV_against_the_top_on_the_structures_mesh": -0.91, "parting_Al1–N6_Å": 1.95, "bonded": "Al to 1 Al and 1 Ir; N to 1 Al"}, "top": {"eV_against_the_top_on_the_structures_mesh": 0.0, "parting_Al1–N6_Å": 3.0, "bonded": "Al to 2 Al and 2 Ir; N to 1 Al"}, "after": {"eV_against_the_top_on_the_structures_mesh": -0.56, "parting_Al1–N6_Å": 4.92, "bonded": "Al to 2 Al and 2 Ir; N to 1 Al and 1 Ir"}}, "at_the_top": {"bonds_to_the_slab_Å": {"Al1–Ir(s)": [2.45, 2.62], "Al1–Al(s)": [2.86, 3.03], "N6–Al(s)": [1.9]}, "own_bonds_Å": {"C2–N6": 1.45, "N6–C7": 1.45, "Al1–N15": 1.92, "C11–N15": 1.45, "Al1–C16": 2.35, "N15–C16": 1.34, "C16–C17": 1.49, "Al1–N21": 1.93, "C16–N21": 1.34, "N21–C22": 1.45}, "bader_charge_e": 0.61, "bader_charges_e": {"Al1": 2.12, "C2": 0.33, "N6": -1.3, "C7": 0.33, "C11": 0.37, "N15": -1.37, "C16": 0.98, "C17": 0.01, "N21": -1.36, "C22": 0.36}, "work_function_eV": {"clean": 5.18, "with_it": 4.11}, "d_band_centre_of_the_bonded_atoms_when_clean_eV": -1.7, "largest_move_of_a_slab_atom_Å": 0.57, "wavenumbers_cm-1": "83i 22 33 41 63 74 77 98 106 114 123 136 147 180 211 215 234 262 270 275 282 311 334 490 510 554 583 590 799 918 934 1009 1033 1063 1065 1086 1098 1104 1126 1138 1139 1210 1255 1348 1375 1382 1395 1403 1404 1414 1415 1426 1427 1441 1444 1444 1446 1447 1495 1509 2845 2849 2880 2895 2897 2901 2941 2947 2948 2950 2951 2993 2994 3017 3053", "structure_Å": "Al1 0.00 0.00 1.86; C2 -2.12 -2.55 3.24; H3 -2.88 -2.01 2.64; H4 -2.58 -3.49 3.60; H5 -1.87 -1.94 4.13; N6 -0.94 -2.80 2.43; C7 0.10 -3.46 3.20; H8 1.02 -3.56 2.60; H9 0.33 -2.88 4.12; H10 -0.21 -4.48 3.52; C11 -1.96 1.47 3.92; H12 -2.60 1.75 3.07; H13 -2.57 0.84 4.61; H14 -1.69 2.40 4.45; N15 -0.81 0.76 3.42; C16 0.25 0.39 4.16; C17 0.46 0.75 5.59; H18 1.11 0.02 6.09; H19 -0.50 0.81 6.12; H20 0.95 1.73 5.66; N21 1.11 -0.31 3.41; C22 2.43 -0.73 3.83; H23 2.92 -1.24 2.99; H24 3.06 0.12 4.12; H25 2.39 -1.44 4.67; Al(s) -1.16 2.03 -0.06; Al(s) 1.36 -1.53 -0.14; Ir(s) -1.15 -0.61 -0.22; Ir(s) 1.29 1.10 -0.14; Al(s) -1.10 -3.14 0.57"}}, "notes": ["Whatever has over nine atoms other than H is in a wider cell than the rest. Each energy is taken against its own cell's clean slab."], "run_times": ["a search for a fragment's poses with the learned potential PET-MAD (137 atoms): 1,084 s on 16 vCPUs (AMD EPYC).", "a search for a step's saddles with the learned potential PET-MAD (137 atoms): 636 s on 16 vCPUs (AMD EPYC).", "rev-vdW-DF2 search for a saddle and its ends in our DFT code, with the learned potential PET-MAD choosing the steps (137 atoms): 1,683 s on 16 vCPUs (AMD EPYC).", "rev-vdW-DF2 relaxation of a slab in our DFT code (112 atoms): 81 s on 16 vCPUs (AMD EPYC).", "rev-vdW-DF2 single point on a slab in our DFT code, with a search for lower electronic states, 3 runs (112 to 137 atoms): 57 to 543 s each on 16 vCPUs (AMD EPYC).", "r²SCAN+rVV10 single point on a slab in our DFT code, with a search for lower electronic states, 2 runs (112 to 137 atoms): 172 to 245 s each on 16 vCPUs (AMD EPYC).", "optB88-vdW single point on a slab in our DFT code, with a search for lower electronic states, 2 runs (112 to 137 atoms): 60 to 75 s each on 16 vCPUs (AMD EPYC).", "RPBE single point on a slab in our DFT code, with a search for lower electronic states, 2 runs (112 to 137 atoms): 46 to 50 s each on 16 vCPUs (AMD EPYC).", "searches for saddles and their ends with a learned potential, and not DFT (137 atoms): 33 s on one shared H100.", "rev-vdW-DF2 force constants of an adsorbate by finite differences in our DFT code, 5 runs (137 atoms): 723 to 1,663 s each on 16 vCPUs (AMD EPYC, Intel Xeon)."]}